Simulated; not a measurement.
{"formula": "ZnSc2S4", "space_group": "Fd-3m", "property": "relaxed structure and ground state", "method": {"name": "vdW-DF3-opt2", "program": "VASP 6.6.1", "in_general": "The crystal is relaxed with density functional theory in VASP, a plane-wave PAW code, using vdW-DF3-opt2, a nonlocal van der Waals functional, with spin. DFT starts from a learned potential's guess (PET-MAD or PET-OMat) where that lies near the starting structure, and from the starting structure too where the guess goes far. A few collinear magnetic orders are tried wherever a moment survives, and the relaxation keeps the starting symmetry unless such an order lowers it. All this is at 0 K, for perfectly ordered crystals, without zero-point energy, spin–orbit coupling or a Hubbard U. VASP gives the energies, forces and stresses, and our own optimiser moves the atoms and the cell, with the stress corrected for the finite cutoff."}, "values": {"volume_Å3_per_atom": 20.39, "density_g_per_cm3": 3.3, "formation_energy_eV_per_atom": -1.7, "band_gap_eV": 0.48, "least_direct_gap_eV": 0.48, "magnetic_order": "none"}, "structure": {"origin_choice": 2, "cell": {"a": 10.453}, "sites": [["Zn", "8a", 0.125, 0.125, 0.125], ["Sc", "16d", 0.5, 0.5, 0.5], ["S", "32e", 0.2548, 0.2548, 0.2548]], "relaxed_in": "vdW-DF3-opt2", "starting_structure": "a calculated one from the Materials Project", "before_relaxation": {"space_group": "Fd-3m", "origin_choice": 2, "cell": {"a": 10.5}, "sites": [["Zn", "8a", 0.125, 0.125, 0.125], ["Sc", "16d", 0.5, 0.5, 0.5], ["S", "32e", 0.2544, 0.2544, 0.2544]]}}, "notes_on_the_results": {"notes": ["Relaxed ZnSc₂S₄: space group Fd-3m, 14 atoms in the primitive cell, 20.39 Å³ per atom, 3.30 g/cm³", "Neighbours: Zn has 4 S at 2.35 Å [ZnS₄ tetrahedron]. Sc has 6 S at 2.56 Å [ScS₆ octahedron]. S has 1 Zn at 2.35 Å and 3 Sc at 2.56 Å. The shortest Sc–Sc distance is 3.70 Å.", "Formation energy: −1.700 eV per atom, from hcp Zn (space group P6_3/mmc), hcp Sc (space group P6_3/mmc) and orthorhombic S₈ (space group Fddd).", "Magnetism: no moments survive from a start with parallel spins.", "Band gap (vdW-DF3-opt2): 0.48 eV, direct, at Γ."]}, "run_times": {"this_calculation": ["VASP, vdW-DF3-opt2 single point, 2 runs (14 atoms): 76 s (16 k-points, spin-polarised, light settings) and 81 s (4×4×4 k-mesh) on 16 vCPUs (AMD EPYC).", "The learned potential PET-OMat, finite-difference Hessian to precondition DFT's relaxation (14 atoms): 11 s on 4 vCPUs (AMD EPYC).", "VASP, vdW-DF3-opt2 relaxation (14 atoms, 4×4×4 k-mesh, 3 steps): 2.7 min on 16 vCPUs (AMD EPYC).", "VASP, vdW-DF3-opt2 single point with band energies (14 atoms, 4×4×4 k-mesh, bands at 34 k-points): 2.5 min on 16 vCPUs (Intel Xeon).", "Together these used 2.1 vCPU-hours."]}}